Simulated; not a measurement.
{"formula": "Zn2InSbO6", "space_group": "C2/c", "property": "relaxed structure and formation energy", "method": {"name": "r²SCAN", "program": "dft", "known_error": "On oxides and halides in our tests, it missed measured formation enthalpies by 0.07 eV per atom and volumes by 1% on average. Its competing phases and elements may have used any of our builds. Put on one zero, their energies agreed within 0.13 meV per atom in nine of ten, but about one magnetic run in fifty ended in another state."}, "notes": ["A learned potential took the relaxation's first steps, and DFT finished it. No distortion of lower symmetry was looked for, except any that an order of spins or orbitals brings, so the crystal may be unstable against one.", "The values with spin–orbit coupling rest on a further run, with no atom moved. All the others leave it out.", "The hull is built from a list of measured and predicted phases of these elements, in the same method. Most of those were relaxed by a learned potential and then loosely by DFT, which in a few left the potential's cell as it was.", "A label such as O1 counts that element's sites, in the structure's order.", "Our list of phases has no other structure of this formula, so none was compared.", "The gap of an oxide of Zn, Cd, In or tetravalent Sn in r²SCAN is often half the real one."], "structure": {"cell": {"a": 10.966, "b": 9.045, "c": 5.842, "beta": 112.13}, "sites": [["Zn", "8f", 0.2037, 0.0707, 0.1491], ["In", "4e", 0, 0.4015, 0.25], ["Sb", "4e", 0, 0.7665, 0.25], ["O", "8f", 0.0919, 0.2457, 0.1104], ["O", "8f", 0.1054, 0.4092, 0.6771], ["O", "8f", 0.1405, 0.0907, 0.7842]], "relaxed_in": "r²SCAN", "before_relaxation": {"source": "a calculated one from the Alexandria database", "space_group": "C2/c", "cell": {"a": 11.085, "b": 9.165, "c": 5.963, "beta": 111.77}, "sites": [["Zn", "8f", 0.2022, 0.0708, 0.1482], ["In", "4e", 0, 0.402, 0.25], ["Sb", "4e", 0, 0.766, 0.25], ["O", "8f", 0.0893, 0.2454, 0.1072], ["O", "8f", 0.1061, 0.4097, 0.6775], ["O", "8f", 0.1418, 0.091, 0.7883]]}}, "values": {"formation_energy_eV_per_atom": -1.598, "energy_above_hull_meV_per_atom": 91, "cohesive_energy_eV_per_atom": 4.09, "band_gap_eV": 1.72, "gap_is_direct": false, "least_direct_gap_eV": 1.8, "density_g_per_cm3": 5.73, "volume_Å3_per_atom": 13.42, "magnetic_order": "none", "formation_energy_with_spin_orbit_eV_per_atom": -1.593, "band_gap_with_spin_orbit_eV": 1.72, "least_direct_gap_with_spin_orbit_eV": 1.8, "dimensions_of_bonding": 3, "is_polar": false, "nearest_neighbours_Å": {"Zn–O": 1.91, "Sb–O": 1.96, "In–O": 2.07}, "neighbours": {"Zn": "4 O (1 at 1.91, 2 at 1.96 and 1 at 1.99 Å) [ZnO₄, with angles of 82 to 119°]", "In": "6 O (2 at 2.07, 2 at 2.20 and 2 at 2.32 Å) [InO₆ octahedron, uneven bonds, angles 74 to 109°]", "Sb": "6 O (2 at 1.96, 2 at 1.97 and 2 at 2.10 Å) [SbO₆ octahedron, angles 81 to 102°]", "O1": "1 Zn at 1.96 Å, 1 Sb at 1.97 Å and 1 In at 2.07 Å", "O2": "1 Zn at 1.96 Å, 1 Sb at 2.10 Å and 2 In at 2.20 and 2.32 Å", "O3": "2 Zn at 1.91 and 1.99 Å and 1 Sb at 1.96 Å"}, "shortest_distances_of_other_pairs_Å": {"Zn–Sb": 2.94, "Zn–Zn": 3.19, "In–Sb": 3.29, "In–In": 3.42, "Zn–In": 3.44}, "lowest_mixture_of_other_formulas": [{"formula": "InSbO4", "space_group": "P2_1/c", "share_of_atoms": 0.6, "formation_energy_eV_per_atom": -1.723, "structure_is_from": "Alexandria"}, {"formula": "ZnO", "space_group": "P6_3mc", "share_of_atoms": 0.4, "formation_energy_eV_per_atom": -1.636, "structure_is_from": "the Materials Project"}], "energy_above_that_mixture_meV_per_atom": 91}, "notes_on_the_results": {"notes": ["Through its 4 O, Zn shares an edge with 1 Sb, and corners with 2 Zn (Zn–O–Zn 110°), 3 In and 2 Sb. Through its 6 O, In shares edges with 2 In and 3 Sb, and corners with 6 Zn. Through its 6 O, Sb shares edges with 2 Zn and 3 In, and corners with 4 Zn.", "The formation energy is relative to hcp Zn, tetragonal In, rhombohedral Sb and O₂ molecules.", "No moments survive from a start with parallel spins.", "The band gap is indirect, from the zone-boundary point k = (1, 0, 0) to Γ. The least direct gap lies at Γ. Here k is in the reciprocal axes of the conventional cell."]}, "run_times": {"relaxation_and_ground_state": ["The learned potential PET-MAD, first guess at the structure, which DFT may not use (20 atoms): 10 s on 4 vCPUs (Intel Xeon).", "r²SCAN single point, 2 runs (20 atoms): 11 s (30 k-points) and 17 s (36 k-points, spin-polarised) on 4 vCPUs (AMD EPYC).", "r²SCAN single point (20 atoms, 144 k-points): 11 s on 16 vCPUs (AMD EPYC).", "r²SCAN relaxation (20 atoms, 36 k-points, 5 steps): 12 s on 16 vCPUs (AMD EPYC).", "r²SCAN single point with band energies (20 atoms, 36 k-points, bands at 88 k-points): 13 s on 16 vCPUs (AMD EPYC).", "r²SCAN single point with band energies (20 atoms, 36 k-points, bands at 20 k-points): 12 s on 4 vCPUs (AMD EPYC).", "r²SCAN+SOC single point with band energies (20 atoms, 30 k-points, bands at 11 k-points): 15 s on 16 vCPUs (AMD EPYC).", "Together these used 17 vCPU-minutes."]}}